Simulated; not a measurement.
{"formula": "Br3Cl", "space_group": "P-1", "property": "Bader charges", "method": {"name": "r²SCAN+rVV10, with Bader's analysis of the density", "program": "our DFT code", "known_error": "In our tests on over 100 crystals, our DFT code's and VASP's mean charges of an element differed by 0.01 e in the median, and by about 0.3 e at most, in perchlorates, where our DFT code's match a calculation with all the electrons."}, "notes": ["Sites are numbered by element in the order of the structure's list, and are given only where an element's atoms differ by 0.05 e or more.", "A Bader charge is not an oxidation state: in a salt it's usually smaller, and in an alloy it also counts how the atoms share the space.", "Our own script averages the atoms' charges, and gives any maximum of the density on a bond between two like atoms of a non-metal or metalloid to those atoms.", "The remaining notes are on the crystal's structure and ground state.", "In a crystal of molecules, the gap in r²SCAN+rVV10 was typically 35 to 45% narrower than by G₀W₀ in our tests."], "caution": "The crystal's structure or ground state is in some doubt; see the notes after the results.", "values": {"mean_charges_e": {"Br": 0.08, "Cl": -0.23}, "charges_of_unlike_sites_e": {"Br1": 0.05, "Br2": 0.14, "Br3": 0.04}, "mean_basin_volumes_Å3": {"Br": 32.4, "Cl": 28.5}}, "structure": {"cell": {"a": 5.62, "b": 5.51, "c": 8.558, "alpha": 100.82, "beta": 91.3, "gamma": 101.07}, "sites": [["Br", "2i", 0.1191, 0.2823, 0.2795], ["Br", "2i", 0.2155, 0.3239, 0.5987], ["Br", "2i", 0.3717, -0.0087, 0.2012], ["Cl", "2i", 0.3061, 0.3472, 0.8612]], "relaxed_in": "r²SCAN+rVV10", "starting_structure": "a calculated one from the Open Quantum Materials Database"}, "ground_state": {"method": "r²SCAN+rVV10", "program": "our DFT code", "energy_above_hull_meV_per_atom": 20, "magnetic_order": "none"}, "notes_on_the_results": {"notes": ["The remaining notes are on the crystal's structure and ground state.", "The crystal's relaxation moved far from the starting structure."]}, "run_times": {"this_property": ["Our DFT code, r²SCAN+rVV10 single point with Bader charges (8 atoms, 168 k-points): 10 s on 16 vCPUs (Intel Xeon)."]}}